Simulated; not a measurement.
{"formula": "KNO3", "space_group": "Pnma", "property": "elastic stiffness", "method": {"name": "r²SCAN, from the stresses under strains of about 1% with the atoms relaxed, at 0 K", "program": "dft", "known_error": "In our tests of r²SCAN on semiconductors and insulators without moments, the bulk modulus was typically 6% from the measured one (167 crystals), and the shear modulus 4%, mostly too high (57)."}, "notes": ["The constants are the independent ones, in Voigt's notation, with x along a and y in the plane of a and b.", "The first three moduli are a polycrystal's, as Hill's means of Reuss's and Voigt's bounds, and they give the sound speeds and the Debye temperature. The hydrostatic bulk modulus is a single crystal's, in the limit of zero pressure. The minimum conductivity is Cahill's estimate of what vibrations alone would carry in the same solid fully disordered, at high temperature, and isn't the crystal's.", "An elastically stable crystal can still have unstable vibrations.", "The remaining notes are on the crystal's structure and ground state.", "The gap in r²SCAN is typically 20 to 30% too narrow, by our tests."], "structure": {"cell": {"a": 6.226, "b": 5.421, "c": 9.198}, "sites": [["K", "4c", 0.2457, 0.25, 0.0836], ["N", "4c", 0.0915, 0.25, 0.7462], ["O", "4c", 0.095, 0.25, 0.6099], ["O", "8d", 0.0917, 0.0496, 0.8144]], "relaxed_in": "r²SCAN", "starting_structure": "a measured one from the Crystallography Open Database"}, "values": {"bulk_modulus_GPa": 19.8, "shear_modulus_GPa": 9.1, "young_modulus_GPa": 23.7, "poisson_ratio": 0.3, "elastically_stable": true, "elastic_constants_GPa": {"C11": 22.7, "C12": 11.2, "C13": 12.4, "C22": 44.4, "C23": 18.9, "C33": 36.6, "C44": 10.6, "C55": 8.8, "C66": 7.1}, "density_g_per_cm3": 2.16, "hydrostatic_bulk_modulus_GPa": 18.5, "bulk_modulus_bounds_GPa": [18.5, 21.0], "shear_modulus_bounds_GPa": [8.9, 9.4], "universal_anisotropy_index": 0.41, "bulk_over_shear_modulus": 2.16, "young_moduli_along_x_y_z_GPa": [17.8, 33.4, 25.6], "linear_compressibilities_along_x_y_z_per_TPa": [33.3, 9.35, 11.2], "longitudinal_sound_speed_km_per_s": 3.84, "transverse_sound_speed_km_per_s": 2.05, "mean_sound_speed_km_per_s": 2.29, "debye_temperature_K": 274, "minimum_lattice_thermal_conductivity_W_per_m_K": 0.71}, "measured": ["The measured elastic constants include C₁₁ = 20.4 GPa, C₁₂ = 11 GPa, C₁₃ = 11.1 GPa, C₃₃ = 29.9 GPa, C₄₄ = 8.35 GPa and C₆₆ = 5.43 GPa, by ultrasonic pulse echo, on a single crystal (quoted by Yedukondalu and Vaitheeswaran, arXiv:1609.00473, 2016). In this crystal's measurements the axes have been renamed where needed, so that they should be the calculated cell's. The papers may name them otherwise.", "Crystals usually soften as they warm, so a modulus that is measured at room temperature tends to lie below the true one at 0 K.", "Measured: Poisson's ratio 0.32.", "Measured: Young's modulus 18.9 GPa.", "Measured: density 2.11 g/cm³ (orthorhombic, 298 K).", "Measured: density 2.1126 g/cm³ (273 K).", "Measured: density 2.109 g/cm³ (specific gravity).", "Measured: shear modulus 7.17 GPa."], "ground_state": {"method": "r²SCAN", "program": "dft", "energy_above_hull_meV_per_atom": 0, "magnetic_order": "none"}, "run_times": {"this_property": ["r²SCAN relaxation in a fixed cell for the elastic constants, 7 runs (20 atoms, 72 k-points): from 8 s (2 steps) to 14 s (6 steps) on 16 vCPUs (AMD EPYC), summing to 86 s."]}}